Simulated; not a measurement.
{"formula": "Ag2TiTeO6", "space_group": "R3", "property": "second-order optical susceptibility", "method": {"name": "r²SCAN perturbation theory to third order, for the electrons at low frequency with the ions held", "program": "The DFT code, with our own scripts for the figures over directions", "known_error": "In our tests on CdTe, ZnGeP₂, GaAs and ZnO, whose gaps in r²SCAN are under 1.5 eV, the largest entries were 1.2, 1.2, 1.35 and 3.2 times those measured with infrared light (ZnO's by Zu et al., arXiv:2304.14532), and a smaller entry was far rougher."}, "notes": ["The response has local fields but no excitons, and keeps r²SCAN's own gap, which is about 1.3 eV on its k-mesh, though a mesh can miss the band edges.", "d is half of χ⁽²⁾, in Voigt's notation with x along a and z along c. Symmetry, and Kleinman's at low frequency, gives the entries that aren't listed, and all change sign in the inverted crystal.", "A powder's d is Kurtz and Perry's root mean square over orientations, which ignores phase matching. The largest d is a size, without its sign.", "The values leave out spin–orbit coupling.", "The remaining notes are on the crystal's structure and ground state.", "r²SCAN puts Cu's and Ag's filled d levels too high, so such a compound's gap is typically 0.8 to 1.5 eV too narrow, and can close."], "values": {"powder_d_pm_per_V": 6.11, "largest_d_with_pump_and_harmonic_polarised_alike_pm_per_V": 8.03, "light_polarised_for_that_d": "at θ = 49° from z and φ = 13° from x", "d_pm_per_V": {"d33": -6.72, "d31": -4.16, "d11": -2.7, "d22": 2.09}, "refractive_indices_for_light_polarised": {"across c": 2.305, "along c": 2.175}, "miller_ratio_pm_per_V": 0.087}, "structure": {"cell": {"a": 5.242, "c": 16.59}, "sites": [["Ag", "3a", 0, 0, 0], ["Ag", "3a", 0, 0, 0.2819], ["Ti", "3a", 0, 0, 0.4804], ["Te", "3a", 0, 0, 0.7997], ["O", "9b", 0.0032, 0.3928, 0.0721], ["O", "9b", 0.0588, 0.7121, 0.5368]], "relaxed_in": "r²SCAN", "starting_structure": "a calculated one, made by putting other elements into a structure from the Materials Project or the Crystallography Open Database and relaxing it with the learned potential PET-OMat"}, "ground_state": {"method": "r²SCAN", "program": "dft", "energy_above_hull_meV_per_atom": 0, "magnetic_order": "none"}, "notes_on_the_results": {"notes": ["Miller's ratio is the powder's d over the cube of the mean linear susceptibility. The run bounds its own numerical error at 0.01 pm/V in an entry of d."]}, "run_times": {"this_property": ["r²SCAN DFPT Raman tensors and χ⁽²⁾ with their ground state (10 atoms, 5×5×5 k-mesh, 7×7×7 k-mesh for the density and further k-points of its own for the field's response): 2.9 min on 16 vCPUs (AMD EPYC)."]}}